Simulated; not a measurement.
{"formula": "In(NO3)3", "space_group": "Cc", "property": "large polarons", "method": {"name": "r²SCAN, by Fröhlich's model and Feynman's solution of it, from the band masses, the Born charges and the vibrations at Γ", "program": "dft", "known_error": "In our tests on six simple semiconductors and halides, the electrons' coupling lay within 20% of the value that follows from measurements in five (listed by Devreese, arXiv:cond-mat/0004497) and was half of it in CuCl (whose measured phonon we took from memory), and holes, edges of d or f bands and compounds of Pb, Bi or Po weren't tested."}, "notes": ["Spin–orbit coupling is left out. Where an edge is made of the levels of In, other than s levels, it can change that carrier's mass severalfold, and the other values change with the mass.", "Masses are in electron masses, at the polar phonons' energy from each band edge, and α is the Fröhlich coupling. The model leaves out short-range forces, which can trap a carrier whatever its α.", "The remaining notes are on the crystal's structure and ground state.", "The gap in r²SCAN is typically 20 to 30% too narrow, by our tests."], "caution": "The crystal's structure or ground state is in some doubt; see the notes after the results.", "structure": {"cell": {"a": 13.713, "b": 7.641, "c": 8.842, "beta": 122.23}, "sites": [["In", "4a", 0, 0.2292, 0], ["N", "4a", 0.0294, 0.4918, 0.7616], ["N", "4a", 0.2309, 0.162, 0.1845], ["N", "4a", 0.4321, 0.4388, 0.6996], ["O", "4a", 0.0424, 0.3321, 0.8116], ["O", "4a", 0.0559, 0.3864, 0.3635], ["O", "4a", 0.1615, 0.0593, 0.0649], ["O", "4a", 0.1908, 0.2958, 0.2156], ["O", "4a", 0.3361, 0.1312, 0.2678], ["O", "4a", 0.3648, 0.3312, 0.5858], ["O", "4a", 0.4074, 0.5103, 0.8023], ["O", "4a", 0.4879, 0.0118, 0.5952], ["O", "4a", 0.5246, 0.4723, 0.7075]], "relaxed_in": "r²SCAN", "starting_structure": "a calculated one from the Alexandria database"}, "values": {"electron_frohlich_coupling": 15.5, "electron_polaron_binding_meV": null, "electron_polaron_mass_m_e": null, "hole_frohlich_coupling": 16.6, "hole_polaron_binding_meV": null, "hole_polaron_mass_m_e": null, "mean_longitudinal_polar_phonon_meV": 39}, "ground_state": {"method": "r²SCAN", "program": "dft", "energy_above_hull_meV_per_atom": 0, "magnetic_order": "none"}, "notes_on_the_results": {"notes": ["ε∞ is 2.32 and ε₀ is 5.00, and 1/ε∞ − 1/ε₀, as a mean over directions, is 0.231. The longitudinal polar modes that screen most lie between 14 and 182 meV. One mean stands for them only roughly.", "Electrons, at Γ: the conductivity mass is 11, and α uses ⟨√m⟩² = 11. Summed over the polar modes, α is 15.53, and with a mean phonon of 39 meV the length √(ħ/2mω) is 3.0 Å. The polaron is bound by 1110 meV, and its mass is 16000. With the band's anisotropy, the coupling adds to the polaron's mass, to first order, as α = 20.78 would in a round band. By direction and band, the masses run from about 3.8 to 33 or more, so one mass stands for them only roughly. The polaron's binding and mass count as no value, since so strongly coupled a carrier may well trap itself and hop, which a large polaron's model doesn't describe. Many carriers would lie further from the edge than the band was followed, so the conductivity mass and the polaron's mass are rough.", "Holes, at Γ: the conductivity mass is 8.4, and α uses ⟨√m⟩² = 12. Summed over the polar modes, α is 16.64, and with a mean phonon of 39 meV the length √(ħ/2mω) is 2.8 Å. The polaron is bound by 1260 meV, and its mass is 27000. With the band's anisotropy, the coupling adds to the polaron's mass, to first order, as α = 26.68 would in a round band. By direction and band, the masses run from about 3.1 to 400 or more, so one mass stands for them only roughly. The polaron's binding and mass count as no value, since so strongly coupled a carrier may well trap itself and hop, which a large polaron's model doesn't describe. Many carriers would lie further from the edge than the band was followed, so the conductivity mass and the polaron's mass are rough.", "Each band within 0.12 eV of an edge is calculated out to 0.4 Å⁻¹ from it, and interpolated smoothly between the calculated directions. The conductivity mass is from the carriers' mean squared speed in those bands, by Boltzmann's weights. Their kT is set to two fifths of the phonons' energy, so that a parabolic band's current would be carried at that energy.", "For the coupling and the range of masses, a band is taken as a parabola in each direction, which understates α and the polaron's mass where it flattens further out. Where it doesn't reach the phonons' energy, the parabola is fitted where it comes nearest to that, and is rough. In the coupling, a split-off band counts by its Boltzmann factor at 300 K, or is left out if it's over 0.04 eV away and flat in some direction. A polaron's mass is the conductivity mass times the factor that Feynman's whole solution gives for the ellipsoid that best fits its band.", "The remaining notes are on the crystal's structure and ground state.", "The crystal's relaxation moved far from the starting structure."]}, "run_times": {"this_property": ["r²SCAN DFPT Γ-point phonons, permittivity and Born charges with their ground state (26 atoms, 3×3×3 k-mesh, further k-points of its own for the field's response): 82 s on 16 vCPUs (AMD EPYC).", "r²SCAN single point with band energies (26 atoms, 3×3×3 k-mesh, bands at 105 k-points): 31 s on 16 vCPUs (AMD EPYC).", "r²SCAN single point with band energies, 2 runs (26 atoms, 3×3×3 k-mesh, bands at 10 k-points): 22 to 27 s each on 4 vCPUs (AMD EPYC).", "Together these used 33 vCPU-minutes."]}}